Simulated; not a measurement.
{"formula": "Ge4Te3Se", "space_group": "R3m", "property": "thermal expansion", "method": {"name": "the quasi-harmonic approximation to first order (Grüneisen's relation), by finite displacements in r²SCAN+rVV10", "program": "The DFT code for the forces and stresses, with our own scripts for the phonons and their sums", "known_error": "In our test of r²SCAN on 31 insulators without moments, mostly simple and all bonded in three dimensions, which left out unsettled results, the mean coefficient near 300 K was typically 9% from the measured one, and nine in ten were within 20%."}, "notes": ["Wavevectors q are in the reciprocal axes of the conventional cell.", "The values leave out spin–orbit coupling."], "caution": "The crystal's structure or ground state is in some doubt; see the notes after the results.", "values": {"mean_linear_expansion_at_300_K_1e-6_per_K": null}, "structure": {"cell": {"a": 8.236, "c": 10.785}, "sites": [["Ge", "3a", 0, 0, 0], ["Ge", "9b", 0.1575, 0.8425, 0.3335], ["Te", "9b", 0.1664, 0.8336, 0.802], ["Se", "3a", 0, 0, 0.4559]], "relaxed_in": "r²SCAN+rVV10", "starting_structure": "an ordered model of a disordered alloy, made by putting other elements into a structure from the Materials Project or the Crystallography Open Database and relaxing it with the learned potential PET-OMat"}, "ground_state": {"method": "r²SCAN+rVV10", "program": "dft", "energy_above_hull_meV_per_atom": 47, "magnetic_order": "none"}, "notes_on_the_results": {"notes": ["The expansion isn't settled, since its modes vary too much over the zone: a set of wavevectors and a finer one give mean linear coefficients of 15.0 and 11.7 × 10⁻⁶/K, and differ by up to 16.8 along an axis. The numbers that follow may be far off, and aren't counted as results. The phonons are frozen waves at 2 special wavevectors, in supercells of up to 16 atoms, with the crystal pulled and pushed by up to 0.8%. As a check, a set that samples the zone more coarsely (one special wavevector, in a supercell of 16 atoms) gives a mean coefficient of 15.0 × 10⁻⁶/K and a mean Grüneisen parameter of 1.02. Along an axis the two sets' coefficients differ by up to 16.8 × 10⁻⁶/K. Both sets were chosen by the learned potentials PET-OMAD and PET-MAD, which give 1.1 and 14.1 × 10⁻⁶/K for the mean coefficient, on structures that the potentials relaxed and DFT didn't.", "At 300 K the mean linear coefficient is 11.7 × 10⁻⁶/K: 20.6 across c and −6.2 along c. The mean coefficient is 11.5 at 200 K, 11.8 at 400 K, 11.8 at 500 K and 11.8 at 700 K. By 1000 K its length along an axis has changed by over 1.7%, beyond which this first-order theory isn't trusted. At face value, and if the crystal stays solid, it gives 11.8 at 1000 K, 11.8 at 1300 K and an average of 11.8 from 300 to 1000 K, which isn't counted as a result. The modes and the stiffness are kept as at 0 K, so above 300 K a real crystal's coefficient usually rises further than these do. At 100 K these wavevectors give 10.6, which may be far off, since they stand poorly for the lowest modes.", "At 300 K the coefficient is the mean Grüneisen parameter, 0.80, times the heat capacity, 1.53 J/(K cm³), over three times the bulk modulus, 34.7 GPa by Reuss's bound, all at the volume that zero-point motion gives at 0 K. The first two multiply to the thermal pressure coefficient, by which the pressure rises at fixed volume: 1.22 MPa/K. The full quasi-harmonic approximation, which lets the crystal soften as it swells, gives 12.4 × 10⁻⁶/K, and in insulators tends to overshoot. Here the full approximation takes each frequency as a straight line in the strain. In our test on seven cubic crystals, a fifth to a third of its rise over the first-order value came from that simplification.", "The lowest third of the modes, at 61 cm⁻¹ on average and with 42% of their kinetic energy on Ge, have a Grüneisen parameter of 1.11, and add 5.5 × 10⁻⁶/K to the mean coefficient. For the middle third (104 cm⁻¹, 49% on Te) those are 1.24 and 6.1, and for the highest (156 cm⁻¹, 59% on Ge) 0.02 and 0.1. In the coarser set of wavevectors the parameters differ from these by up to 0.44, and the frequencies by up to 10%. Modes with a negative Grüneisen parameter cancel 6% of what the rest adds. In the coarser set that share is 2%.", "If the cell were held, the thermal pressure would grow by 2.24 across c and 0.76 along c, in MPa/K. The compliances that turn that into strain, at the volume of 0 K, are S₁₁ + S₁₂ = 11.6, S₁₃ = −7.14 and S₃₃ = 34.1 per TPa.", "Zero-point motion changes the static crystal's volume by +0.21%, and warming to 300 K by a further +0.88%, which makes 26.68 Å³ per atom. That takes the bulk modulus from the static crystal's 34.8 GPa to 33.5. The heat capacity at 300 K is 24.3 J/(K·mol of atoms) at constant volume, and 24.5 at constant pressure.", "The calculated modes' frequencies follow, in cm⁻¹ at the volume of 0 K, with each one's Grüneisen parameter under an even pressure in brackets. At q = (1/2, 0, 1/2), which stands for 50.0% of the zone: 38 (0.41), 38 (1.16), 45 (0.91), 48 (1.23), 67 (0.73), 68 (0.93), 72 (0.90), 75 (0.59), 79 (0.30), 88 (2.41), 92 (2.11), 92 (2.14), 98 (0.47), 101 (0.44), 112 (0.67), 118 (−0.05), 121 (−0.16), 132 (−0.85), 143 (−0.07), 151 (−0.21), 152 (−0.01), 157 (−0.03), 163 (−0.42), 184 (0.06). At q = (0, 1/2, 1), which stands for 50.0% of the zone: 50 (1.14), 58 (1.35), 60 (1.37), 62 (1.06), 68 (0.69), 76 (3.29), 77 (1.67), 91 (1.77), 92 (2.78), 95 (2.53), 98 (1.98), 101 (1.69), 113 (0.86), 119 (0.36), 128 (−0.22), 130 (0.57), 138 (0.23), 138 (0.26), 151 (−0.32), 159 (0.23), 167 (0.34), 172 (0.25), 173 (0.09), 191 (0.15).", "In DFT the crystal has no imaginary mode at the wavevectors that were calculated for these numbers, near the volume that zero-point motion gives it. It is stable throughout the zone in the learned potentials PET-OMAD, PET-MAD and PET-OMat, on structures that the potentials relaxed and DFT didn't. Left out are defects, melting and other changes of phase, and any anharmonicity beyond the modes' shift with strain.", "A separate calculation of its harmonic spectrum, by frozen waves, found no imaginary mode at its own wavevectors.", "The remaining notes are on the crystal's structure and ground state.", "In r²SCAN+rVV10, a gap as narrow as this crystal's is often half the real one, or less."]}, "run_times": {"this_property": ["The learned potential PET-OMAD, relaxation, and quasi-harmonic phonons in supercells (8-atom unit cell): 1.8 min on 4 vCPUs (AMD EPYC).", "The learned potential PET-MAD, relaxation, and quasi-harmonic phonons in supercells (8-atom unit cell): 1.9 min on 4 vCPUs (AMD EPYC).", "The learned potential PET-OMat, relaxation, and quasi-harmonic phonons in supercells (8-atom unit cell): 2.8 min on 4 vCPUs (AMD EPYC).", "r²SCAN+rVV10 single point, 20 runs (8 atoms, 256 k-points): 15 to 28 s each on 4 vCPUs (AMD EPYC), summing to 8.0 min.", "r²SCAN+rVV10 single point, 116 runs (16 atoms): from 26 s to 52 s (both of those: 128 k-points) on 16 vCPUs (AMD EPYC), summing to 74 min.", "Together these used 21 vCPU-hours."]}}